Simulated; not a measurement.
{"material": "amorphous SiO₂/largely crystalline HfO₂ with an oxide layer of 75% Zr and 25% Pm", "family": "dipole layers between amorphous silica and largely crystalline hafnia", "design": {"dopant": "Zr", "codopant": "Pm", "share": 25}, "added_cations_1e14_per_cm2": {"Pm": 1.81, "Zr": 5.44}, "method": "Learned potentials made this structure. NEP89 quenched the two films, and PET-MAD relaxed them, and then, with every mass set to 25 u, melted the middle of the stack at 5000 K, held it at 3200 K for 4.5 ps, cooled it to 1400 K in 9 ps and then to 100 K, and relaxed it. r²SCAN in our DFT code at 500 eV (PAW, Γ point, dipole correction) then relaxed it for up to 12 steps, towards 0.12 eV/Å. Atoms tagged 0 stayed where the potentials put them, and those tagged 2 moved as one body. The undoped stacks' and crystalline oxides' values were calculated beforehand in our DFT code, with the same PAW files. A threshold shift is the vacuum step of a blank, which is the same stack with a layer of HfO₂, less this stack's. The learned potential is poor for open 4f shells, so it melted La in place of Pm, and only the DFT relaxation tells the two apart. There Pm is trivalent, with its 4f electrons held in the core, so their levels are left out of the gap.", "check_against_measurements": "This method missed its check: for six elements, differences between mean shifts were 0.32 V off, where 0.25 was allowed and predicting no change gives 0.44. That supports a large change's direction, and not its size. The other quantities are unchecked. No measured shift was compared for Pm. No measured shift was compared for Zr.", "limits": "There is no silicon channel, gate metal or fixed charge, and the layer was put at the interface by hand. The potentials have no explicit long-range electrostatics. PET-MAD's energies favour large dipoles more than r²SCAN's do, so it probably exaggerates differences between layers. The slab's free faces can set its gap. The melt's height is fixed by an assumed volume for each oxide, which the added thickness mostly repeats.", "note": "This is one small glass. Its step scatters from glass to glass by 0.6 to 1.2 V, depending on the layer, so only the mean of many is a prediction. A state's shares are as our DFT code divides it among the atoms, and another division would give other shares.", "caution": "Some of these results are doubtful; see the notes after them.", "zero_of_the_shifts": "The blank only adds HfO₂ to HfO₂, which should shift nothing, yet its vacuum step lies 0.26 ± 0.05 V from that of the stack with no layer, for an unknown cause. So the zero of these shifts is unsure by about that much, and those from the blank were mostly more negative than the measured ones. This layer's mean shift is negative from the blank and positive from the stack with no layer, so the calculation doesn't show which way it moves a threshold.", "threshold_shift_of_all_cells_V": {"mean": -0.224, "standard_error": 0.069, "cells": 126, "mean_from_the_stack_with_no_layer": 0.037}, "r2SCAN": {"vacuum_step_hafnia_less_silica_eV": -0.321, "slab_gap_eV": 3.412, "highest_filled_state_shares": {"Si": 0.0, "O": 0.96, "Hf": 0.04, "Pm": 0.0, "Zr": 0.0}, "lowest_empty_state_shares": {"Si": 0.02, "O": 0.36, "Hf": 0.18, "Pm": 0.01, "Zr": 0.44}, "threshold_shift_V": -0.92, "largest_force_left_eV_per_angstrom": 0.086, "dopants": {"Pm": {"effective_coordination_number": 4.95, "oxygen_bond_angstrom": 2.357, "share_of_its_oxygens_on_Si": 0.45, "share_of_its_oxygens_on_Hf": 0.82}, "Zr": {"effective_coordination_number": 5.06, "oxygen_bond_angstrom": 2.074, "share_of_its_oxygens_on_Si": 0.34, "share_of_its_oxygens_on_Hf": 0.69}}, "Si_O_Si_bridges": 41, "oxygens_on_one_Si": 14, "O_O_bonds": 0}, "structure_from_the_learned_potentials": {"cell_angstrom": [10.5, 10.5, 29.0], "elements": "Si Si O O O O Si Si O Si Si Si O O Si O O O O O Si Si Si O Si Si O O Si Si O Si O O O O O Si Si O O O O O O O O O O O Si O Si O O O Si O O O Si O O O O O O O O Si Si O O O O O Hf Hf Hf O O O Hf O O O O O Hf O Hf O Hf O O O O Hf O O Hf O Hf Hf Hf O O Hf Hf O Hf O O O O O Hf O O O O O Hf Hf Hf O Hf O Hf O O O O O O Hf O O O O O Hf O Hf O O Pm O O O O Pm O O O O Zr Zr O Zr O Zr O O O Zr Zr", "tags": "11101110100010000010101010011111000100001110011001001010010111100110010111211111121212222121212112221222111211222212111221212112221111222222112111111111111111111111111", "positions_angstrom": [[0.414, 6.765, 12.592], [7.992, 1.171, 9.052], [1.777, 5.638, 9.362], [2.651, 1.291, 7.082], [9.852, 7.606, 11.657], [10.373, 5.246, 12.69], [5.815, 8.005, 12.775], [8.625, 1.405, 5.972], [7.188, 7.291, 12.316], [2.862, 2.906, 7.012], [1.826, 6.92, 8.365], [10.411, 3.842, 5.922], [4.527, 7.045, 12.577], [6.499, 3.457, 7.246], [7.624, 4.631, 7.29], [4.256, 3.054, 6.091], [7.015, 5.874, 6.466], [8.949, 10.359, 5.55], [5.986, 8.45, 14.336], [7.37, 8.236, 5.424], [8.854, 2.232, 11.576], [3.783, 0.12, 7.119], [2.722, 4.391, 9.811], [3.461, 9.398, 6.088], [8.324, 8.207, 11.565], [7.291, 8.768, 8.63], [8.755, 1.414, 7.615], [6.647, 5.852, 15.663], [0.243, 3.84, 13.386], [7.398, 3.933, 10.086], [7.486, 1.78, 12.401], [3.451, 6.687, 11.4], [2.096, 7.242, 5.219], [6.136, 8.044, 7.74], [7.091, 1.838, 5.486], [1.894, 1.229, 12.633], [9.135, 4.276, 6.835], [0.604, 6.722, 5.706], [6.324, 7.329, 6.276], [3.176, 3.6, 8.471], [10.05, 2.482, 12.683], [4.865, 4.493, 14.334], [7.046, 2.424, 9.483], [7.843, 4.937, 8.853], [9.776, 2.42, 5.34], [7.764, 8.166, 10.045], [1.579, 8.367, 9.057], [1.421, 3.504, 6.505], [3.222, 7.095, 7.542], [8.799, 3.68, 10.882], [3.409, 7.758, 6.064], [8.639, 8.682, 7.671], [5.047, 5.486, 15.602], [4.869, 7.239, 5.555], [3.761, 7.788, 10.245], [10.0, 7.893, 5.441], [8.78, 8.806, 6.022], [2.625, 10.054, 10.844], [7.026, 10.352, 8.878], [6.339, 4.259, 11.254], [2.556, 2.67, 12.246], [4.128, 6.815, 15.437], [2.12, 3.227, 10.775], [5.224, 0.85, 6.895], [3.758, 9.966, 8.58], [1.878, 3.682, 13.316], [3.758, 5.202, 10.801], [0.204, 5.249, 5.086], [0.657, 6.54, 7.324], [2.936, 9.072, 9.641], [5.748, 2.313, 6.374], [9.058, 1.117, 10.359], [6.118, 1.907, 14.722], [6.862, 2.548, 20.213], [7.906, 2.47, 23.909], [9.605, 9.063, 16.297], [10.228, 7.557, 19.742], [3.069, 2.199, 18.516], [7.08, 7.622, 19.705], [0.385, 0.935, 17.652], [3.525, 7.388, 18.889], [2.656, 5.975, 23.903], [0.268, 7.589, 16.12], [10.347, 2.473, 23.852], [9.286, 6.234, 16.26], [7.908, 5.969, 23.904], [2.649, 9.474, 23.906], [10.301, 7.726, 21.895], [9.052, 7.722, 23.482], [0.007, 3.93, 14.986], [6.465, 9.47, 22.382], [9.152, 2.53, 16.513], [9.053, 0.719, 23.484], [1.048, 6.062, 20.242], [7.578, 4.217, 22.092], [4.993, 1.694, 18.306], [6.885, 0.388, 17.223], [3.799, 0.721, 23.482], [5.052, 0.72, 21.897], [7.581, 0.718, 22.096], [2.635, 8.938, 18.105], [5.052, 7.719, 21.895], [3.8, 7.723, 23.479], [3.802, 4.222, 23.483], [0.164, 0.723, 19.631], [6.49, 9.534, 20.187], [1.447, 3.532, 17.747], [1.216, 5.975, 22.376], [8.957, 0.554, 16.73], [6.187, 5.755, 20.173], [6.466, 5.969, 22.381], [7.58, 7.721, 22.094], [5.052, 4.22, 21.899], [10.303, 0.721, 21.896], [8.736, 0.695, 18.978], [10.348, 5.974, 23.849], [0.795, 2.402, 16.196], [4.302, 9.634, 16.84], [9.694, 3.606, 19.282], [2.33, 7.725, 22.088], [2.331, 0.724, 22.09], [0.678, 9.38, 20.141], [6.465, 2.467, 22.382], [6.79, 0.215, 13.577], [1.213, 9.474, 22.376], [1.406, 2.288, 20.194], [6.704, 0.805, 19.257], [10.344, 9.474, 23.851], [1.216, 2.473, 22.378], [2.654, 2.474, 23.908], [2.582, 0.269, 18.941], [2.06, 8.672, 16.14], [8.678, 6.213, 20.047], [8.363, 9.617, 12.379], [5.09, 9.47, 23.849], [9.053, 4.218, 23.479], [5.096, 2.47, 23.856], [5.098, 5.974, 23.855], [7.901, 9.47, 23.914], [2.33, 4.223, 22.092], [8.632, 8.333, 18.7], [1.021, 4.197, 19.602], [10.302, 4.219, 21.893], [3.784, 8.709, 15.077], [0.19, 0.84, 15.129], [0.386, 7.536, 14.03], [7.362, 7.946, 16.321], [0.889, 7.652, 18.071], [7.416, 4.302, 17.76], [4.141, 2.254, 12.382], [4.644, 0.051, 14.388], [0.212, 10.125, 13.361], [8.054, 10.413, 14.953], [1.93, 6.8, 11.986], [3.037, 1.868, 16.478], [3.296, 4.122, 19.369], [3.624, 0.086, 12.472], [4.534, 5.694, 18.843], [7.756, 4.063, 14.078], [8.345, 4.44, 15.945], [4.61, 4.862, 17.042], [4.997, 1.077, 16.251], [2.586, 9.257, 13.517], [5.524, 9.514, 12.124], [6.078, 7.271, 18.08], [7.887, 4.286, 19.638], [6.126, 3.495, 13.173]]}, "structure_after_r2SCAN": {"cell_angstrom": [10.5, 10.5, 29.0], "elements": "Si Si O O O O Si Si O Si Si Si O O Si O O O O O Si Si Si O Si Si O O Si Si O Si O O O O O Si Si O O O O O O O O O O O Si O Si O O O Si O O O Si O O O O O O O O Si Si O O O O O Hf Hf Hf O O O Hf O O O O O Hf O Hf O Hf O O O O Hf O O Hf O Hf Hf Hf O O Hf Hf O Hf O O O O O Hf O O O O O Hf Hf Hf O Hf O Hf O O O O O O Hf O O O O O Hf O Hf O O Pm O O O O Pm O O O O Zr Zr O Zr O Zr O O O Zr Zr", "tags": "11101110100010000010101010011111000100001110011001001010010111100110010111211111121212222121212112221222111211222212111221212112221111222222112111111111111111111111111", "positions_angstrom": [[0.496, 6.731, 12.509], [8.004, 1.161, 9.049], [1.792, 5.632, 9.358], [2.651, 1.291, 7.082], [9.95, 7.509, 11.51], [10.497, 5.2, 12.639], [5.939, 7.941, 12.765], [8.625, 1.405, 5.972], [7.33, 7.257, 12.311], [2.862, 2.906, 7.012], [1.826, 6.92, 8.365], [10.411, 3.842, 5.922], [4.641, 6.998, 12.529], [6.499, 3.457, 7.246], [7.624, 4.631, 7.29], [4.256, 3.054, 6.091], [7.015, 5.874, 6.466], [8.949, 10.359, 5.55], [6.105, 8.362, 14.333], [7.37, 8.236, 5.424], [8.915, 2.201, 11.537], [3.783, 0.12, 7.119], [2.734, 4.385, 9.816], [3.461, 9.398, 6.088], [8.442, 8.166, 11.516], [7.291, 8.768, 8.63], [8.755, 1.414, 7.615], [6.709, 5.755, 15.611], [0.304, 3.792, 13.357], [7.425, 3.917, 10.078], [7.554, 1.721, 12.342], [3.549, 6.656, 11.367], [2.096, 7.242, 5.219], [6.136, 8.044, 7.74], [7.091, 1.838, 5.486], [1.933, 1.141, 12.566], [9.135, 4.276, 6.835], [0.604, 6.722, 5.706], [6.324, 7.329, 6.276], [3.176, 3.6, 8.471], [10.114, 2.453, 12.631], [4.913, 4.426, 14.272], [7.063, 2.415, 9.468], [7.843, 4.937, 8.853], [9.776, 2.42, 5.34], [7.784, 8.157, 10.029], [1.602, 8.36, 9.07], [1.421, 3.504, 6.505], [3.222, 7.095, 7.542], [8.838, 3.651, 10.844], [3.409, 7.758, 6.064], [8.639, 8.682, 7.671], [5.11, 5.405, 15.549], [4.869, 7.239, 5.555], [3.834, 7.743, 10.19], [10.0, 7.893, 5.441], [8.78, 8.806, 6.022], [2.697, 9.978, 10.869], [7.026, 10.352, 8.878], [6.374, 4.237, 11.242], [2.586, 2.595, 12.226], [4.201, 6.733, 15.363], [2.133, 3.225, 10.785], [5.224, 0.85, 6.895], [3.758, 9.966, 8.58], [1.934, 3.57, 13.347], [3.816, 5.17, 10.759], [0.204, 5.249, 5.086], [0.657, 6.54, 7.324], [2.983, 9.032, 9.641], [5.748, 2.313, 6.374], [9.109, 1.109, 10.3], [6.184, 1.831, 14.648], [6.898, 2.426, 20.115], [7.886, 2.351, 23.803], [9.618, 8.932, 16.228], [10.244, 7.446, 19.643], [3.117, 2.093, 18.444], [7.104, 7.507, 19.593], [0.428, 0.832, 17.556], [3.551, 7.286, 18.791], [2.636, 5.856, 23.797], [0.309, 7.499, 16.035], [10.328, 2.354, 23.746], [9.309, 6.163, 16.177], [7.888, 5.85, 23.798], [2.629, 9.355, 23.801], [10.282, 7.606, 21.79], [9.032, 7.603, 23.376], [0.039, 3.88, 14.947], [6.446, 9.351, 22.276], [9.194, 2.408, 16.397], [9.033, 0.6, 23.378], [1.048, 5.947, 20.134], [7.559, 4.098, 21.987], [5.036, 1.568, 18.255], [6.929, 0.267, 17.145], [3.78, 0.602, 23.376], [5.032, 0.601, 21.792], [7.561, 0.598, 21.99], [2.642, 8.831, 18.039], [5.032, 7.6, 21.789], [3.78, 7.604, 23.373], [3.782, 4.103, 23.378], [0.216, 0.619, 19.538], [6.513, 9.409, 20.089], [1.479, 3.413, 17.657], [1.196, 5.856, 22.27], [9.009, 0.44, 16.659], [6.205, 5.641, 20.066], [6.446, 5.85, 22.275], [7.56, 7.602, 21.988], [5.032, 4.101, 21.793], [10.283, 0.602, 21.79], [8.785, 0.566, 18.9], [10.329, 5.855, 23.743], [0.848, 2.294, 16.101], [4.312, 9.56, 16.794], [9.732, 3.438, 19.206], [2.31, 7.606, 21.982], [2.311, 0.605, 21.985], [0.709, 9.262, 20.039], [6.445, 2.348, 22.276], [6.894, 0.16, 13.535], [1.193, 9.355, 22.271], [1.45, 2.18, 20.109], [6.767, 0.675, 19.18], [10.324, 9.355, 23.746], [1.197, 2.354, 22.273], [2.635, 2.355, 23.802], [2.589, 0.176, 18.856], [2.116, 8.527, 16.068], [8.703, 6.093, 19.919], [8.574, 9.569, 12.33], [5.071, 9.351, 23.744], [9.033, 4.099, 23.374], [5.077, 2.351, 23.75], [5.078, 5.855, 23.749], [7.881, 9.351, 23.809], [2.311, 4.104, 21.987], [8.65, 8.231, 18.6], [1.055, 4.077, 19.512], [10.283, 4.1, 21.788], [3.859, 8.625, 15.047], [0.291, 0.715, 15.038], [0.411, 7.554, 13.915], [7.461, 7.796, 16.271], [0.903, 7.544, 17.978], [7.466, 4.156, 17.684], [4.171, 2.183, 12.344], [4.747, -0.047, 14.346], [0.358, 10.022, 13.287], [8.137, 10.342, 14.889], [2.03, 6.775, 11.955], [3.107, 1.763, 16.41], [3.317, 4.034, 19.278], [3.718, 0.039, 12.473], [4.557, 5.589, 18.758], [7.828, 3.998, 13.996], [8.398, 4.344, 15.885], [4.644, 4.748, 16.959], [5.063, 0.979, 16.212], [2.645, 9.234, 13.511], [5.64, 9.442, 12.102], [6.126, 7.172, 17.959], [7.936, 4.158, 19.567], [6.184, 3.429, 13.145]]}, "notes_on_the_results": {"known_limit": "Where our DFT code holds a lanthanide's 4f shell in the core, it uses pslibrary's PAW files with an added f projector. That projector was set by agreement with VASP, so a repeat in VASP isn't wholly independent. "}, "run_times": ["melt and quench of 2 cells with the learned potential PET-MAD, 64 runs (167 atoms): 2,367 to 5,759 s each on 4 vCPUs (AMD EPYC, Intel Xeon).", "r²SCAN relaxation in our DFT code, 127 runs (167 atoms): 127 to 958 s each on 16 vCPUs (AMD EPYC, Intel Xeon).", "HSE06 single point in our DFT code, 4 runs (167 atoms): 510 to 1,216 s each on 16 vCPUs (AMD EPYC, Intel Xeon)."]}